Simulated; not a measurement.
{"formula": "ZnGa2Se4", "space_group": "P-42m", "property": "point defect", "of": {"defect": "Ga vacancy"}, "method": {"name": "r²SCAN supercell at one k-point, searched from several starting structures in PBEsol, corrected for its size, and set against HSE06's band edges", "program": "VASP 6.6.1, with our DFT code for the band edges and the permittivity, and pydefect 0.10.1 for the correction", "known_error": "This sort of defect wasn't checked systematically, but donors' levels deeper than 0.1 eV were 0.4 eV from measured ones on average, and anion vacancies' 0.6 eV, and localised holes were up to 0.8 eV too deep; formation energies were 0.5 eV off for Schottky and Frenkel pairs, nearly all in halides, and a like calculation of neutral oxygen vacancies was 0.8 eV off."}, "notes": ["Charges from +1 to −3 were calculated, in a supercell of 56 atoms whose images lie 11.3 Å apart. There, at one mean-value k-point, away from Γ, VASP relaxed 29 defect structures with PBEsol, and then, with r²SCAN, the best at each charge that the defect held. A relaxation stops, often at its first step in the second functional, once it is predicted to gain under 4 meV more in the first or 8 meV in the second, and that gain is counted. One that runs out of steps may have up to 50 meV left. The size correction (after Kumagai and Oba) uses a static permittivity of 9.9 to 10.2 by axis.", "At a charge of −1 or above, the vacancy's holes can bond the anions around it in many ways. So further starting structures brought those anions together, or moved one towards the empty site. The most promising new structures, if any, were also relaxed in r²SCAN, and count where it finds them clearly lower. A still lower one isn't ruled out.", "The remaining notes are on the crystal's structure and ground state.", "The gap in r²SCAN is typically 20 to 30% too narrow, by our tests."], "caution": "Some of these results are doubtful; see the notes after them.", "structure": {"cell": {"a": 5.463, "c": 5.635}, "sites": [["Zn", "1a", 0, 0, 0], ["Ga", "2f", 0.5, 0, 0.5], ["Se", "4n", 0.2659, 0.2659, 0.2394]], "relaxed_in": "r²SCAN", "starting_structure": "a calculated one from the Alexandria database"}, "values": {"host_band_gap_eV": 2.17, "stable_charges": [1, 0, -1, -2, -3], "further_charges_may_be_stable": true, "transition_levels": [{"charges": "+1/0", "above_valence_band_eV": 0.94, "below_conduction_band_eV": 1.23}, {"charges": "0/-1", "above_valence_band_eV": 1.09, "below_conduction_band_eV": 1.08}, {"charges": "-1/-2", "above_valence_band_eV": null, "below_conduction_band_eV": null}, {"charges": "-2/-3", "above_valence_band_eV": 1.94, "below_conduction_band_eV": 0.23, "kind": "hole localised at the defect"}], "formation_energy_with_fermi_level_at_valence_band_top_eV": {"+1": 0.83, "0": 1.78, "-1": 2.87, "-2": 4.33, "-3": 6.27}, "formation_energy_with_fermi_level_in_mid_gap_eV": 1.78, "growth_for_these_energies": {"favours_the_defect": "most", "chemical_potentials_from_elements_at_0_K_eV": {"Ga": -1.82}, "in_equilibrium_with": ["elemental Se", "solid ZnSe from the Materials Project"]}, "opposite_growth": {"chemical_potentials_from_elements_at_0_K_eV": {"Ga": -0.52}, "in_equilibrium_with": ["solid ZnSe from the Materials Project", "solid GaSe from the Materials Project"], "adds_to_formation_energy_eV": 1.31}, "unpaired_electrons": {"+1": 0, "0": 1, "-1": 0, "-2": 1, "-3": 0}, "capture_of_a_carrier": {"charge_before": -1, "captures": "hole", "zero_phonon_line_eV": 1.09, "relaxation_energy_eV": 0.32, "mean_phonon_energy_meV": 14, "huang_rhys_factor": 22.6, "classical_barrier_to_nonradiative_capture_eV": 0.46, "emission_peak_if_radiative_eV": 0.77, "emission_width_at_300_K_eV": 0.31}}, "ground_state": {"method": "r²SCAN", "program": "our DFT code", "energy_above_hull_meV_per_atom": 9, "magnetic_order": "none"}, "notes_on_the_results": {"notes": ["Aligned by the mean electrostatic potential, HSE06's valence-band top lies 0.29 eV below r²SCAN's, and its conduction-band bottom 0.22 eV above r²SCAN's, whose gap is 1.67 eV with the supercell's settings. Unless it is said below, a deep level stays put while those edges move, so its depth changes by that edge's shift.", "The level (−1/−2) isn't settled, since if the localised hole comes out too deep, it comes out too near the valence band. The crossing (−1/−3) doesn't depend on that, and lies 1.70 eV above the valence-band top. At the level (−2/−3) the hole is localised on a pair of Se that were 4.11 Å apart. Its energy is taken from the orbital that it empties, in the distorted cell with that orbital filled, since r²SCAN would spread it out, and moves with the valence-band top from r²SCAN to HSE06.", "At a charge of −3, its 4 nearest Se (at first 2.43 Å away) move by under 0.05 Å on average. At a charge of −1, its 4 nearest Se (at first 2.43 Å away) move by up to 0.1 Å outwards and 0.6 Å inwards, and two Se have formed a bond of 2.42 Å. At a charge of 0, with one unpaired electron and 87% of the atoms' spin on two Se, its 4 nearest Se (at first 2.43 Å away) move by 0.3 to 0.5 Å inwards, and two Se have formed a bond of 2.42 Å. At a charge of +1, its 4 nearest Se (at first 2.43 Å away) move about 0.5 Å inwards, and 4 atoms have between them formed 2 Se–Se bonds of 2.42 Å. At a charge of −2 the defect has the localised hole. It is shared by two Se, which close from 4.11 to 3.31 Å and hold 40% of its orbital each.", "At a charge of −1 the defect can capture a hole from the valence-band top, which frees 1.09 eV. The atoms then move, by 7.6 amu^½ Å in mass-weighted distance, and give 0.32 eV to phonons, so the emission peaks at 0.77 eV. Of that relaxation, 0.07 eV is the correction for the cell's size, mostly for the ions' polarisation beyond it. The motion and its forces are only those within the cell. By the forces that set off that motion, the phonons' mean energy is 14 meV, and so the Huang–Rhys factor is 23. That makes the band 0.16 eV wide at half its height in the cold, and 0.31 eV at 300 K. The two states' parabolas cross 0.46 eV up, which is the classical barrier to capture without light. Any error in HSE06's gap passes into these energies. Stiff modes rule the phonons' mean energy, so the Huang–Rhys factor is a lower bound. In our tests in GaN, this method's emission peaks were 0.15 to 0.9 eV too low.", "With the Fermi level at the conduction-band bottom, Zn on Ga's site and a distant vacancy of Zn together cost 1.4 eV less, so there this vacancy may turn into such a pair.", "These numbers aren't settled, and are only for information. Counted from the valence-band top, the runs put the level (−1/−2) at 1.46 eV.", "With the Fermi level less than 0.08 eV below the conduction-band bottom its energy is below zero, so it would form until it had pushed the Fermi level back.", "The size correction reaches 2.0 eV, so the energy at a charge of −3 is less sure. The charges 0 and −2 are stable by 0.24 eV at most, which is within this method's error, so they may not all be stable.", "The remaining notes are on the crystal's structure and ground state.", "The crystal lies 9 meV per atom above another structure of this formula, one from the Materials Project in space group I-4."]}, "run_times": {"this_property": ["Our DFT code, r²SCAN single point (7 atoms, 54 k-points): 7 s on 4 vCPUs (Intel Xeon).", "Our DFT code, HSE06 single point with band energies, 2 runs (7 atoms, 54 k-points, bands at 1 k-point): 20 to 42 s each on 16 vCPUs.", "Our DFT code, r²SCAN single point with band energies (7 atoms, 108 k-points, bands at 4 k-points): 8 s on 4 vCPUs (Intel Xeon).", "Our DFT code, r²SCAN DFPT Γ-point phonons, permittivity and Born charges with their ground state (7 atoms, 5×5×5 k-mesh, further k-points of its own for the field's response): 29 s on 16 vCPUs (AMD EPYC).", "pydefect, finite-size charge corrections, 35 runs: 1 to 4 s each on 4 vCPUs, summing to 68 s.", "Its runs, timed or not, include those on the perfect crystal, and any on an element, but not those behind its hull of competing phases."]}}